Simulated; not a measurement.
{"formula": "Ag4Mn3O8", "space_group": "R32", "property": "electric field gradients and quadrupole couplings", "method": {"name": "r²SCAN+U (U = 1.7 eV on Mn)", "program": "dft", "known_error": "In our tests on 74 crystals, none a known magnet or with a U, 83 quadrupole couplings lay typically 10% from the measured ones, but small ones can be far off, and in four salts with nearly degenerate d orbitals Fe's Mössbauer splittings were mostly 1.6 to 3 times too large."}, "notes": ["The gradients are for atoms at rest. Vzz is the tensor's principal value of largest size. A coupling is the size of eQVzz/h, for the isotope's tabulated quadrupole moment Q (Stone, IAEA, INDC(NDS)-0833, 2021). A site's number counts its element's sites in the structure's order.", "The gradients are those of the magnetic state, whose order, uneven filling of the orbitals or slight distortion can give a site a gradient or an asymmetry that the structure's symmetry forbids. Where it makes a site's atoms differ, the largest is given. An NQR line leaves out the hyperfine field of that order, which would split it.", "The remaining notes are on the crystal's structure and ground state.", "In our tests on oxides, the gap in r²SCAN with a U missed measured ones by 0.5 eV on average, and was about as often too wide as too narrow.", "r²SCAN+U can choose the wrong magnetic order, or give one to a crystal that really has none."], "caution": "Some of these results are doubtful; see the notes after them.", "structure": {"cell": {"a": 12.653, "c": 15.279}, "sites": [["Ag", "3a", 0, 0, 0], ["Ag", "9e", 0.337, 0, 0.5], ["Ag", "18f", 0.0377, 0.1549, 0.5964], ["Ag", "18f", 0.0661, 0.5253, 0.6439], ["Mn", "9d", 0.5402, 0, 0], ["Mn", "9e", 0.7054, 0, 0.5], ["Mn", "18f", 0.0548, 0.9027, 0.1946], ["O", "6c", 0, 0, 0.2623], ["O", "18f", 0.0143, 0.7574, 0.7456], ["O", "18f", 0.0506, 0.5607, 0.7823], ["O", "18f", 0.0507, 0.8359, 0.4209], ["O", "18f", 0.0507, 0.1428, 0.8654], ["O", "18f", 0.0589, 0.2455, 0.272]], "relaxed_in": "r²SCAN+U (U = 1.7 eV on Mn)", "starting_structure": "a calculated one from the Materials Project"}, "values": {"sites": {"Ag1": {"Vzz_1e21_V_per_m2": -6.73, "asymmetry": 0.0}, "Ag2": {"Vzz_1e21_V_per_m2": -11.5, "asymmetry": 0.31}, "Ag3": {"Vzz_1e21_V_per_m2": -11.6, "asymmetry": 0.43}, "Ag4": {"Vzz_1e21_V_per_m2": 11.0, "asymmetry": 0.8}, "Mn1": {"Vzz_1e21_V_per_m2": -2.6, "asymmetry": 0.44, "Vzz_axis": "towards a neighbouring O", "isotope": "55Mn", "quadrupole_coupling_size_MHz": 20.7, "highest_NQR_line_MHz": 6.01}, "Mn2": {"Vzz_1e21_V_per_m2": -2.83, "asymmetry": 0.66, "Vzz_axis": "towards a neighbouring O", "isotope": "55Mn", "quadrupole_coupling_size_MHz": 22.6, "highest_NQR_line_MHz": 6.32}, "Mn3": {"Vzz_1e21_V_per_m2": -2.63, "asymmetry": 0.73, "Vzz_axis": "towards a neighbouring O", "isotope": "55Mn", "quadrupole_coupling_size_MHz": 21.0, "highest_NQR_line_MHz": 5.81}, "O1": {"Vzz_1e21_V_per_m2": -1.73, "asymmetry": 0.0, "isotope": "17O", "quadrupole_coupling_size_MHz": 1.07, "highest_NQR_line_MHz": 0.321}, "O2": {"Vzz_1e21_V_per_m2": -1.21, "asymmetry": 0.51, "isotope": "17O", "quadrupole_coupling_size_MHz": 0.75, "highest_NQR_line_MHz": 0.215}, "O3": {"Vzz_1e21_V_per_m2": -8.24, "asymmetry": 0.25, "isotope": "17O", "quadrupole_coupling_size_MHz": 5.1, "highest_NQR_line_MHz": 1.51}, "O4": {"Vzz_1e21_V_per_m2": -6.79, "asymmetry": 0.31, "isotope": "17O", "quadrupole_coupling_size_MHz": 4.2, "highest_NQR_line_MHz": 1.24}, "O5": {"Vzz_1e21_V_per_m2": -8.29, "asymmetry": 0.34, "isotope": "17O", "quadrupole_coupling_size_MHz": 5.13, "highest_NQR_line_MHz": 1.51}, "O6": {"Vzz_1e21_V_per_m2": -4.88, "asymmetry": 0.58, "isotope": "17O", "quadrupole_coupling_size_MHz": 3.02, "highest_NQR_line_MHz": 0.856}}}, "ground_state": {"method": "r²SCAN+U", "program": "dft", "energy_above_hull_meV_per_atom": 0, "magnetic_order": "ferromagnetic"}, "notes_on_the_results": {"notes": ["By Löwdin's projections, Mn1's d orbitals hold 4.98 electrons, and dxy + dx²−y² − (dxz + dyz)/2 − dz² is −0.01, with z along the axis of Vzz; Mn2's d orbitals hold 4.98 electrons, and dxy + dx²−y² − (dxz + dyz)/2 − dz² is −0.03, with z along the axis of Vzz; Mn3's d orbitals hold 4.98 electrons, and dxy + dx²−y² − (dxz + dyz)/2 − dz² is −0.02, with z along the axis of Vzz. These counts move charge from anions to cations, so they compare only between sites with like neighbours, and to about 0.03 electron. A positive imbalance makes Vzz more positive, but uneven p orbitals, which aren't counted, often outweigh it.", "Where the asymmetry is near 1, Vzz's sign and axis say little."]}, "run_times": {"this_property": ["r²SCAN+U single point with electric field gradients (60 atoms, 80 k-points, spin-polarised): 3.0 min on 16 vCPUs (AMD EPYC).", "r²SCAN+U single point (60 atoms, 80 k-points, spin-polarised): 4.5 min on 16 vCPUs (AMD EPYC).", "Together these used 2.0 vCPU-hours."]}}